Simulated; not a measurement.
{"material": "amorphous Zr₀.₉Hf₀.₁O₂ on 4H-SiC", "family": "amorphous insulators on GaN and silicon carbide", "design": {"channel": "4H-SiC", "host": "Zr", "guest": "Hf", "share": 0.1, "nitrogen": 0}, "what": "one periodic stack of amorphous Zr₀.₉Hf₀.₁O₂ and 4H-SiC(0001), with two interfaces", "formula": "Hf3Zr28C120H24O74Si120", "method": "Quenched from the melt with the learned potential PET-MAD, and partly relaxed in r²SCAN with the channel's inner planes held. The barriers use this stack's line-up, HSE06 edges for the channel, and dielectric-dependent PBE0 edges for the vibrating glass. The channel is two mirrored halves, whose backs are capped with hydrogen and face each other across a gap.", "check_against_measurements": {"summary": "Barriers for holes were compared with 18 photoemission values from three groups, mostly of simple oxides on GaN. A change of insulator within one group's values was 0.63 eV off, against 1.03 eV for predicting no change, but among the metal oxides alone it was hardly better than predicting no change. Barriers for electrons failed the same check (1.6 eV off, no better than no change), and oxynitrides, the interface's own dipole and the other properties are unchecked.", "properties": {"barrier for holes": {"bar": "missed, with an error in a change of 0.63 eV, where 0.5 was allowed and predicting no change gives 1.03", "least_change_taken_as_resolved": "0.65 eV"}}, "failed": {"barrier for electrons": "an error in a change of 1.63 eV, against a bar of 0.50 and 1.60 for predicting no change"}}, "known_limit": "Against 12 measured cases on GaN and SiC, ten of this method's conduction edges were within about 0.8 eV, as often high as low. MgO's was about 3 eV too low, and that of an oxide of Al and Ti 1.5 eV too high. So a change in the barrier for electrons between insulators was no better than predicting none.", "caveats": ["By our own rule, a cell is partly crystallised if its cations' strongest Bragg peak is over half a perfect crystal's. Glassy ones have 0.15 to 0.4 of it, and some lie between.", "The hybrid's gaps of these glasses can miss those of real films by about 2 eV either way. Silica's is 9.9 eV against a measured 8.9 (Afanas'ev and Stesmans, 2000), and MgO's barriers on GaN are 2.3 eV for holes and 0.1 for electrons, against a measured 1.2 and 2.8 (Supardan and colleagues, 2019)."], "quench_ps": 13.8, "partly_crystallised": false, "strongest_bragg_peak_of_the_cations": 0.26, "barriers_ev": {"electrons": 0.294, "holes": 2.145}, "r2scan_gap_at_one_k_point_ev": 2.641, "largest_force_left_ev_angstrom": 0.106, "structure_from_learned_potential": {"lattice_angstrom": [[9.228, 5.328, 0.0], [-9.228, 5.328, 0.0], [0.0, 0.0, 43.917]], "sites_fractional": [["Si", 0.9935, 0.4999, 0.6235], ["Si", 0.1618, 0.8381, 0.6246], ["Si", 0.9917, 0.0002, 0.6228], ["Si", 0.1609, 0.3337, 0.6227], ["Si", 0.3316, 0.6685, 0.6245], ["Si", 0.327, 0.167, 0.623], ["Si", 0.4933, 0.5015, 0.624], ["Si", 0.6632, 0.8347, 0.6244], ["Si", 0.4933, 0.9994, 0.6248], ["Si", 0.6562, 0.3321, 0.6253], ["Si", 0.8293, 0.665, 0.6243], ["Si", 0.8285, 0.1678, 0.6242], ["C", 0.1638, 0.6694, 0.611], ["C", 0.3288, 0.0009, 0.6095], ["C", 0.1604, 0.1661, 0.6093], ["C", 0.3287, 0.5019, 0.6094], ["C", 0.4969, 0.8337, 0.6102], ["C", 0.4934, 0.3348, 0.6095], ["C", 0.6629, 0.6674, 0.6105], ["C", 0.8269, 0.0003, 0.6092], ["C", 0.6608, 0.1671, 0.6109], ["C", 0.8264, 0.4974, 0.61], ["C", 0.995, 0.8338, 0.6098], ["C", 0.9947, 0.3342, 0.6093], ["Si", 0.1665, 0.6674, 0.5671], ["Si", 0.3326, 0.0, 0.5667], ["Si", 0.1657, 0.1665, 0.5664], ["Si", 0.3328, 0.5006, 0.5665], ["Si", 0.4996, 0.8333, 0.5669], ["Si", 0.4991, 0.3337, 0.5667], ["Si", 0.6661, 0.6668, 0.567], ["Si", 0.8319, 0.9998, 0.5665], ["Si", 0.6655, 0.1669, 0.5673], ["Si", 0.8318, 0.499, 0.5669], ["Si", 0.9993, 0.8333, 0.5667], ["Si", 0.9988, 0.3334, 0.5665], ["C", 0.1667, 0.5, 0.5525], ["C", 0.3333, 0.8333, 0.5525], ["C", 0.1667, 1.0, 0.5525], ["C", 0.3333, 0.3333, 0.5525], ["C", 0.5, 0.6667, 0.5525], ["C", 0.5, 0.1667, 0.5525], ["C", 0.6667, 0.5, 0.5525], ["C", 0.8333, 0.8333, 0.5525], ["C", 0.6667, 1.0, 0.5525], ["C", 0.8333, 0.3333, 0.5525], ["C", 0.0, 0.6667, 0.5525], ["C", 0.0, 0.1667, 0.5525], ["Si", 0.1667, 0.5, 0.5093], ["Si", 0.3333, 0.8333, 0.5093], ["Si", 0.1667, 1.0, 0.5093], ["Si", 0.3333, 0.3333, 0.5093], ["Si", 0.5, 0.6667, 0.5093], ["Si", 0.5, 0.1667, 0.5093], ["Si", 0.6667, 0.5, 0.5093], ["Si", 0.8333, 0.8333, 0.5093], ["Si", 0.6667, 1.0, 0.5093], ["Si", 0.8333, 0.3333, 0.5093], ["Si", 0.0, 0.6667, 0.5093], ["Si", 0.0, 0.1667, 0.5093], ["C", 0.1667, 0.6667, 0.495], ["C", 0.3333, 0.0, 0.495], ["C", 0.1667, 0.1667, 0.495], ["C", 0.3333, 0.5, 0.495], ["C", 0.5, 0.8333, 0.495], ["C", 0.5, 0.3333, 0.495], ["C", 0.6667, 0.6667, 0.495], ["C", 0.8333, 0.0, 0.495], ["C", 0.6667, 0.1667, 0.495], ["C", 0.8333, 0.5, 0.495], ["C", 0.0, 0.8333, 0.495], ["C", 0.0, 0.3333, 0.495], ["Si", 0.1667, 0.6667, 0.452], ["Si", 0.3333, 0.0, 0.452], ["Si", 0.1667, 0.1667, 0.452], ["Si", 0.3333, 0.5, 0.452], ["Si", 0.5, 0.8333, 0.452], ["Si", 0.5, 0.3333, 0.452], ["Si", 0.6667, 0.6667, 0.452], ["Si", 0.8333, 0.0, 0.452], ["Si", 0.6667, 0.1667, 0.452], ["Si", 0.8333, 0.5, 0.452], ["Si", 0.0, 0.8333, 0.452], ["Si", 0.0, 0.3333, 0.452], ["C", 1.0, 0.5, 0.4378], ["C", 0.1667, 0.8333, 0.4378], ["C", 0.0, 0.0, 0.4378], ["C", 0.1667, 0.3333, 0.4378], ["C", 0.3333, 0.6667, 0.4378], ["C", 0.3333, 0.1667, 0.4378], ["C", 0.5, 0.5, 0.4378], ["C", 0.6667, 0.8333, 0.4378], ["C", 0.5, 1.0, 0.4378], ["C", 0.6667, 0.3333, 0.4378], ["C", 0.8333, 0.6667, 0.4378], ["C", 0.8333, 0.1667, 0.4378], ["Si", 1.0, 0.5, 0.3947], ["Si", 0.1667, 0.8333, 0.3947], ["Si", 0.0, 0.0, 0.3947], ["Si", 0.1667, 0.3333, 0.3947], ["Si", 0.3333, 0.6667, 0.3947], ["Si", 0.3333, 0.1667, 0.3947], ["Si", 0.5, 0.5, 0.3947], ["Si", 0.6667, 0.8333, 0.3947], ["Si", 0.5, 1.0, 0.3947], ["Si", 0.6667, 0.3333, 0.3947], ["Si", 0.8333, 0.6667, 0.3947], ["Si", 0.8333, 0.1667, 0.3947], ["C", 0.1667, 0.6667, 0.3803], ["C", 0.3333, 0.0, 0.3803], ["C", 0.1667, 0.1667, 0.3803], ["C", 0.3333, 0.5, 0.3803], ["C", 0.5, 0.8333, 0.3803], ["C", 0.5, 0.3333, 0.3803], ["C", 0.6667, 0.6667, 0.3803], ["C", 0.8333, 0.0, 0.3803], ["C", 0.6667, 0.1667, 0.3803], ["C", 0.8333, 0.5, 0.3803], ["C", 0.0, 0.8333, 0.3803], ["C", 0.0, 0.3333, 0.3803], ["H", 0.1667, 0.6667, 0.3559], ["H", 0.3333, 0.0, 0.3559], ["H", 0.1667, 0.1667, 0.3559], ["H", 0.3333, 0.5, 0.3559], ["H", 0.5, 0.8333, 0.3559], ["H", 0.5, 0.3333, 0.3559], ["H", 0.6667, 0.6667, 0.3559], ["H", 0.8333, 0.0, 0.3559], ["H", 0.6667, 0.1667, 0.3559], ["H", 0.8333, 0.5, 0.3559], ["H", 0.0, 0.8333, 0.3559], ["H", 0.0, 0.3333, 0.3559], ["Si", 0.0044, 0.5024, 0.9987], ["Si", 0.1709, 0.837, 0.999], ["Si", 0.0055, 0.0044, 0.0012], ["Si", 0.1721, 0.3365, 0.9987], ["Si", 0.3378, 0.6714, 0.9995], ["Si", 0.3383, 0.1727, 0.9997], ["Si", 0.5051, 0.5081, 0.0004], ["Si", 0.6747, 0.8382, 0.0], ["Si", 0.5081, 0.0063, 0.9979], ["Si", 0.6708, 0.3383, 0.0006], ["Si", 0.8373, 0.6687, 0.0], ["Si", 0.8368, 0.1712, 0.9991], ["C", 0.1699, 0.6692, 0.0134], ["C", 0.3388, 0.0039, 0.0127], ["C", 0.1716, 0.1715, 0.0143], ["C", 0.336, 0.5034, 0.0139], ["C", 0.5056, 0.8381, 0.0133], ["C", 0.5042, 0.3396, 0.0143], ["C", 0.672, 0.6712, 0.0145], ["C", 0.8373, 0.0055, 0.0141], ["C", 0.6713, 0.1707, 0.0141], ["C", 0.839, 0.5031, 0.0142], ["C", 0.004, 0.836, 0.0144], ["C", 0.0043, 0.336, 0.0132], ["Si", 0.1669, 0.6669, 0.0568], ["Si", 0.3344, 0.0005, 0.0565], ["Si", 0.1677, 0.1678, 0.0572], ["Si", 0.3334, 0.5003, 0.0571], ["Si", 0.501, 0.8344, 0.0568], ["Si", 0.5006, 0.3345, 0.0573], ["Si", 0.6675, 0.6674, 0.0574], ["Si", 0.8336, 0.0011, 0.0572], ["Si", 0.6675, 0.167, 0.0571], ["Si", 0.8347, 0.5005, 0.0572], ["Si", 0.0008, 0.8335, 0.0572], ["Si", 0.0006, 0.3337, 0.0568], ["C", 0.1667, 0.5, 0.0715], ["C", 0.3333, 0.8333, 0.0715], ["C", 0.1667, 1.0, 0.0715], ["C", 0.3333, 0.3333, 0.0715], ["C", 0.5, 0.6667, 0.0715], ["C", 0.5, 0.1667, 0.0715], ["C", 0.6667, 0.5, 0.0715], ["C", 0.8333, 0.8333, 0.0715], ["C", 0.6667, 1.0, 0.0715], ["C", 0.8333, 0.3333, 0.0715], ["C", 0.0, 0.6667, 0.0715], ["C", 0.0, 0.1667, 0.0715], ["Si", 0.1667, 0.5, 0.1147], ["Si", 0.3333, 0.8333, 0.1147], ["Si", 0.1667, 1.0, 0.1147], ["Si", 0.3333, 0.3333, 0.1147], ["Si", 0.5, 0.6667, 0.1147], ["Si", 0.5, 0.1667, 0.1147], ["Si", 0.6667, 0.5, 0.1147], ["Si", 0.8333, 0.8333, 0.1147], ["Si", 0.6667, 1.0, 0.1147], ["Si", 0.8333, 0.3333, 0.1147], ["Si", 0.0, 0.6667, 0.1147], ["Si", 0.0, 0.1667, 0.1147], ["C", 0.1667, 0.6667, 0.129], ["C", 0.3333, 0.0, 0.129], ["C", 0.1667, 0.1667, 0.129], ["C", 0.3333, 0.5, 0.129], ["C", 0.5, 0.8333, 0.129], ["C", 0.5, 0.3333, 0.129], ["C", 0.6667, 0.6667, 0.129], ["C", 0.8333, 0.0, 0.129], ["C", 0.6667, 0.1667, 0.129], ["C", 0.8333, 0.5, 0.129], ["C", 0.0, 0.8333, 0.129], ["C", 0.0, 0.3333, 0.129], ["Si", 0.1667, 0.6667, 0.172], ["Si", 0.3333, 0.0, 0.172], ["Si", 0.1667, 0.1667, 0.172], ["Si", 0.3333, 0.5, 0.172], ["Si", 0.5, 0.8333, 0.172], ["Si", 0.5, 0.3333, 0.172], ["Si", 0.6667, 0.6667, 0.172], ["Si", 0.8333, 0.0, 0.172], ["Si", 0.6667, 0.1667, 0.172], ["Si", 0.8333, 0.5, 0.172], ["Si", 0.0, 0.8333, 0.172], ["Si", 0.0, 0.3333, 0.172], ["C", 1.0, 0.5, 0.1862], ["C", 0.1667, 0.8333, 0.1862], ["C", 0.0, 0.0, 0.1862], ["C", 0.1667, 0.3333, 0.1862], ["C", 0.3333, 0.6667, 0.1862], ["C", 0.3333, 0.1667, 0.1862], ["C", 0.5, 0.5, 0.1862], ["C", 0.6667, 0.8333, 0.1862], ["C", 0.5, 1.0, 0.1862], ["C", 0.6667, 0.3333, 0.1862], ["C", 0.8333, 0.6667, 0.1862], ["C", 0.8333, 0.1667, 0.1862], ["Si", 1.0, 0.5, 0.2293], ["Si", 0.1667, 0.8333, 0.2293], ["Si", 0.0, 0.0, 0.2293], ["Si", 0.1667, 0.3333, 0.2293], ["Si", 0.3333, 0.6667, 0.2293], ["Si", 0.3333, 0.1667, 0.2293], ["Si", 0.5, 0.5, 0.2293], ["Si", 0.6667, 0.8333, 0.2293], ["Si", 0.5, 1.0, 0.2293], ["Si", 0.6667, 0.3333, 0.2293], ["Si", 0.8333, 0.6667, 0.2293], ["Si", 0.8333, 0.1667, 0.2293], ["C", 0.1667, 0.6667, 0.2437], ["C", 0.3333, 0.0, 0.2437], ["C", 0.1667, 0.1667, 0.2437], ["C", 0.3333, 0.5, 0.2437], ["C", 0.5, 0.8333, 0.2437], ["C", 0.5, 0.3333, 0.2437], ["C", 0.6667, 0.6667, 0.2437], ["C", 0.8333, 0.0, 0.2437], ["C", 0.6667, 0.1667, 0.2437], ["C", 0.8333, 0.5, 0.2437], ["C", 0.0, 0.8333, 0.2437], ["C", 0.0, 0.3333, 0.2437], ["H", 0.1667, 0.6667, 0.2681], ["H", 0.3333, 0.0, 0.2681], ["H", 0.1667, 0.1667, 0.2681], ["H", 0.3333, 0.5, 0.2681], ["H", 0.5, 0.8333, 0.2681], ["H", 0.5, 0.3333, 0.2681], ["H", 0.6667, 0.6667, 0.2681], ["H", 0.8333, 0.0, 0.2681], ["H", 0.6667, 0.1667, 0.2681], ["H", 0.8333, 0.5, 0.2681], ["H", 0.0, 0.8333, 0.2681], ["H", 0.0, 0.3333, 0.2681], ["O", 0.0501, 0.1017, 0.8279], ["Zr", 0.371, 0.7936, 0.8088], ["O", 0.5381, 0.781, 0.786], ["O", 0.3503, 0.6781, 0.9623], ["Zr", 0.627, 0.9418, 0.7545], ["O", 0.2641, 0.2423, 0.7112], ["Zr", 0.1552, 0.4861, 0.6878], ["Zr", 0.5848, 0.9197, 0.8702], ["O", 0.3655, 0.1622, 0.7972], ["O", 0.4057, 0.7569, 0.8976], ["O", 0.83, 0.9755, 0.7762], ["Zr", 0.4804, 0.3345, 0.6902], ["O", 0.9254, 0.8252, 0.8066], ["O", 0.5436, 0.063, 0.8943], ["O", 0.8397, 0.1814, 0.9602], ["O", 0.6289, 0.3297, 0.6621], ["Zr", 0.6571, 0.1954, 0.9327], ["Zr", 0.457, 0.3928, 0.8197], ["Zr", 0.8203, 0.3082, 0.7469], ["Zr", 0.1844, 0.4521, 0.7575], ["O", 0.9967, 0.5054, 0.6613], ["O", 0.5414, 0.2776, 0.8418], ["O", 0.5054, 0.5243, 0.9627], ["O", 0.5057, 0.2808, 0.7333], ["Zr", 0.015, 0.6071, 0.798], ["O", 0.2242, 0.6268, 0.7812], ["Zr", 0.9346, 0.1748, 0.8046], ["Zr", 0.323, 0.5746, 0.8717], ["O", 0.3025, 0.3899, 0.8458], ["O", 0.9852, 0.0505, 0.719], ["Hf", 0.0151, 0.3384, 0.9332], ["O", 0.0275, 0.5982, 0.9002], ["O", 0.7434, 0.9668, 0.8372], ["Zr", 0.664, 0.4992, 0.7532], ["Hf", 0.9152, 0.86, 0.7535], ["O", 0.1807, 0.8101, 0.8109], ["O", 0.1578, 0.3427, 0.6596], ["O", 0.143, 0.2665, 0.7758], ["O", 0.6815, 0.8769, 0.9051], ["O", 0.8397, 0.6623, 0.9629], ["O", 0.9769, 0.3874, 0.7816], ["O", 0.3449, 0.1929, 0.9629], ["O", 0.457, 0.9667, 0.7765], ["O", 0.8427, 0.3049, 0.9059], ["Zr", 0.4165, 0.3491, 0.9321], ["O", 0.7933, 0.4515, 0.7201], ["O", 0.1484, 0.6691, 0.7064], ["O", 0.4842, 0.5053, 0.6616], ["O", 0.2932, 0.0062, 0.7156], ["O", 0.6657, 0.8375, 0.6627], ["Zr", 0.5257, 0.6813, 0.6973], ["O", 0.0026, 0.0057, 0.9645], ["O", 0.9194, 0.6392, 0.7626], ["O", 0.4747, 0.9922, 0.837], ["O", 0.1595, 0.8517, 0.6623], ["O", 0.3185, 0.1682, 0.6605], ["O", 0.6185, 0.5828, 0.827], ["O", 0.7489, 0.119, 0.7236], ["Zr", 0.7106, 0.7873, 0.8114], ["O", 0.8365, 0.6577, 0.6611], ["Zr", 0.3301, 0.8664, 0.6945], ["O", 0.4395, 0.4217, 0.774], ["O", 0.6698, 0.3379, 0.9635], ["O", 0.9506, 0.8309, 0.9097], ["O", 0.4737, 0.983, 0.6615], ["O", 0.2292, 0.0544, 0.8553], ["Zr", 0.1211, 0.2075, 0.8693], ["O", 0.8906, 0.5112, 0.8331], ["O", 0.5874, 0.5413, 0.7132], ["O", 0.126, 0.0033, 0.7666], ["O", 0.9847, 0.1368, 0.9065], ["O", 0.7137, 0.6947, 0.768], ["Zr", 0.8769, 0.9445, 0.9286], ["O", 0.0246, 0.3814, 0.7246], ["O", 0.7316, 0.141, 0.7839], ["O", 0.4751, 0.7358, 0.8422], ["O", 0.1714, 0.339, 0.9608], ["O", 0.5493, 0.2958, 0.9104], ["O", 0.8321, 0.1614, 0.661], ["O", 0.5312, 0.0236, 0.9608], ["Zr", 0.9439, 0.6292, 0.6952], ["O", 0.4722, 0.8306, 0.7187], ["O", 0.4421, 0.5339, 0.9063], ["O", 0.0068, 0.4978, 0.9604], ["Zr", 0.1383, 0.0307, 0.6931], ["O", 0.3368, 0.6675, 0.663], ["Zr", 0.5533, 0.1495, 0.8029], ["Zr", 0.1372, 0.975, 0.8135], ["Zr", 0.0024, 0.7041, 0.9341], ["O", 0.6865, 0.8373, 0.9622], ["O", 0.6831, 0.3492, 0.7795], ["Zr", 0.3035, 0.2072, 0.7546], ["O", 0.3185, 0.534, 0.719], ["O", 0.1637, 0.8277, 0.9618], ["O", 0.7096, 0.8421, 0.7212], ["O", 0.984, 0.8184, 0.7125], ["O", 0.9813, 0.003, 0.6604], ["O", 0.9715, 0.2754, 0.8449], ["O", 0.2891, 0.2299, 0.8971], ["Hf", 0.8237, 0.0185, 0.6916], ["Zr", 0.4248, 0.1494, 0.8761], ["O", 0.1387, 0.4083, 0.8934], ["Zr", 0.5053, 0.7103, 0.9335], ["Zr", 0.9773, 0.4572, 0.8667], ["O", 0.1771, 0.5905, 0.8446]]}, "structure_after_r2scan": {"lattice_angstrom": [[9.228, 5.328, 0.0], [-9.228, 5.328, 0.0], [0.0, 0.0, 43.917]], "sites_fractional": [["Si", 0.9964, 0.4973, 0.6236], ["Si", 0.1634, 0.8354, 0.6249], ["Si", 0.9936, 0.9971, 0.6221], ["Si", 0.1631, 0.332, 0.6228], ["Si", 0.3343, 0.6674, 0.6244], ["Si", 0.3278, 0.1647, 0.6229], ["Si", 0.4958, 0.5002, 0.6236], ["Si", 0.665, 0.8329, 0.6238], ["Si", 0.4951, 0.9979, 0.625], ["Si", 0.6594, 0.3306, 0.6251], ["Si", 0.8314, 0.6637, 0.6242], ["Si", 0.8305, 0.1656, 0.6243], ["C", 0.1656, 0.6676, 0.6111], ["C", 0.3302, 0.9991, 0.6098], ["C", 0.162, 0.1647, 0.6092], ["C", 0.3306, 0.5004, 0.6094], ["C", 0.4986, 0.833, 0.6101], ["C", 0.4951, 0.3328, 0.6097], ["C", 0.6651, 0.6658, 0.6102], ["C", 0.829, 0.9987, 0.609], ["C", 0.6627, 0.1654, 0.6109], ["C", 0.8292, 0.4962, 0.6102], ["C", 0.997, 0.8314, 0.6096], ["C", 0.9966, 0.3321, 0.6094], ["Si", 0.1668, 0.6672, 0.5672], ["Si", 0.3327, 0.9996, 0.5668], ["Si", 0.1659, 0.1663, 0.5664], ["Si", 0.333, 0.5004, 0.5666], ["Si", 0.4998, 0.8332, 0.5669], ["Si", 0.4992, 0.3332, 0.5667], ["Si", 0.6666, 0.6665, 0.5669], ["Si", 0.8322, 0.9996, 0.5664], ["Si", 0.6658, 0.1664, 0.5673], ["Si", 0.8323, 0.4988, 0.567], ["Si", 0.9997, 0.8328, 0.5667], ["Si", 0.999, 0.333, 0.5666], ["C", 0.1667, 0.5, 0.5525], ["C", 0.3333, 0.8333, 0.5525], ["C", 0.1667, 1.0, 0.5525], ["C", 0.3333, 0.3333, 0.5525], ["C", 0.5, 0.6667, 0.5525], ["C", 0.5, 0.1667, 0.5525], ["C", 0.6667, 0.5, 0.5525], ["C", 0.8333, 0.8333, 0.5525], ["C", 0.6667, 1.0, 0.5525], ["C", 0.8333, 0.3333, 0.5525], ["C", 0.0, 0.6667, 0.5525], ["C", 0.0, 0.1667, 0.5525], ["Si", 0.1667, 0.5, 0.5093], ["Si", 0.3333, 0.8333, 0.5093], ["Si", 0.1667, 1.0, 0.5093], ["Si", 0.3333, 0.3333, 0.5093], ["Si", 0.5, 0.6667, 0.5093], ["Si", 0.5, 0.1667, 0.5093], ["Si", 0.6667, 0.5, 0.5093], ["Si", 0.8333, 0.8333, 0.5093], ["Si", 0.6667, 1.0, 0.5093], ["Si", 0.8333, 0.3333, 0.5093], ["Si", 0.0, 0.6667, 0.5093], ["Si", 0.0, 0.1667, 0.5093], ["C", 0.1667, 0.6667, 0.495], ["C", 0.3333, 0.0, 0.495], ["C", 0.1667, 0.1667, 0.495], ["C", 0.3333, 0.5, 0.495], ["C", 0.5, 0.8333, 0.495], ["C", 0.5, 0.3333, 0.495], ["C", 0.6667, 0.6667, 0.495], ["C", 0.8333, 0.0, 0.495], ["C", 0.6667, 0.1667, 0.495], ["C", 0.8333, 0.5, 0.495], ["C", 0.0, 0.8333, 0.495], ["C", 0.0, 0.3333, 0.495], ["Si", 0.1667, 0.6667, 0.452], ["Si", 0.3333, 0.0, 0.452], ["Si", 0.1667, 0.1667, 0.452], ["Si", 0.3333, 0.5, 0.452], ["Si", 0.5, 0.8333, 0.452], ["Si", 0.5, 0.3333, 0.452], ["Si", 0.6667, 0.6667, 0.452], ["Si", 0.8333, 0.0, 0.452], ["Si", 0.6667, 0.1667, 0.452], ["Si", 0.8333, 0.5, 0.452], ["Si", 0.0, 0.8333, 0.452], ["Si", 0.0, 0.3333, 0.452], ["C", 1.0, 0.5, 0.4378], ["C", 0.1667, 0.8333, 0.4378], ["C", 0.0, 0.0, 0.4378], ["C", 0.1667, 0.3333, 0.4378], ["C", 0.3333, 0.6667, 0.4378], ["C", 0.3333, 0.1667, 0.4378], ["C", 0.5, 0.5, 0.4378], ["C", 0.6667, 0.8333, 0.4378], ["C", 0.5, 1.0, 0.4378], ["C", 0.6667, 0.3333, 0.4378], ["C", 0.8333, 0.6667, 0.4378], ["C", 0.8333, 0.1667, 0.4378], ["Si", 1.0, 0.5, 0.3947], ["Si", 0.1667, 0.8333, 0.3947], ["Si", 0.0, 0.0, 0.3947], ["Si", 0.1667, 0.3333, 0.3947], ["Si", 0.3333, 0.6667, 0.3947], ["Si", 0.3333, 0.1667, 0.3947], ["Si", 0.5, 0.5, 0.3947], ["Si", 0.6667, 0.8333, 0.3947], ["Si", 0.5, 1.0, 0.3947], ["Si", 0.6667, 0.3333, 0.3947], ["Si", 0.8333, 0.6667, 0.3947], ["Si", 0.8333, 0.1667, 0.3947], ["C", 0.1667, 0.6667, 0.3803], ["C", 0.3333, 0.0, 0.3803], ["C", 0.1667, 0.1667, 0.3803], ["C", 0.3333, 0.5, 0.3803], ["C", 0.5, 0.8333, 0.3803], ["C", 0.5, 0.3333, 0.3803], ["C", 0.6667, 0.6667, 0.3803], ["C", 0.8333, 0.0, 0.3803], ["C", 0.6667, 0.1667, 0.3803], ["C", 0.8333, 0.5, 0.3803], ["C", 0.0, 0.8333, 0.3803], ["C", 0.0, 0.3333, 0.3803], ["H", 0.1667, 0.6667, 0.3559], ["H", 0.3333, 0.0, 0.3559], ["H", 0.1667, 0.1667, 0.3559], ["H", 0.3333, 0.5, 0.3559], ["H", 0.5, 0.8333, 0.3559], ["H", 0.5, 0.3333, 0.3559], ["H", 0.6667, 0.6667, 0.3559], ["H", 0.8333, 0.0, 0.3559], ["H", 0.6667, 0.1667, 0.3559], ["H", 0.8333, 0.5, 0.3559], ["H", 0.0, 0.8333, 0.3559], ["H", 0.0, 0.3333, 0.3559], ["Si", 0.0018, 0.4987, 0.0018], ["Si", 0.1702, 0.8332, 0.9994], ["Si", 0.0026, 0.0006, 0.9999], ["Si", 0.1697, 0.3338, 0.0], ["Si", 0.3371, 0.6667, 1.0], ["Si", 0.3352, 0.1686, 0.9998], ["Si", 0.5038, 0.5018, 0.0012], ["Si", 0.6717, 0.8336, 0.0001], ["Si", 0.5058, 0.0011, 0.9993], ["Si", 0.6659, 0.3327, 1.0], ["Si", 0.8386, 0.6683, 0.9993], ["Si", 0.8372, 0.1706, 0.0004], ["C", 0.1698, 0.6667, 0.0142], ["C", 0.337, 0.0009, 0.0129], ["C", 0.1685, 0.1671, 0.0141], ["C", 0.3359, 0.5001, 0.0145], ["C", 0.5038, 0.8339, 0.0139], ["C", 0.5017, 0.3344, 0.0146], ["C", 0.6717, 0.6676, 0.0143], ["C", 0.8357, 0.0024, 0.0138], ["C", 0.6698, 0.1684, 0.0144], ["C", 0.8343, 0.4998, 0.0139], ["C", 0.0038, 0.8343, 0.0141], ["C", 0.0033, 0.3338, 0.015], ["Si", 0.1674, 0.6667, 0.0572], ["Si", 0.3338, 0.0, 0.0567], ["Si", 0.1669, 0.1667, 0.0571], ["Si", 0.3335, 0.4998, 0.0573], ["Si", 0.5007, 0.8335, 0.057], ["Si", 0.5002, 0.3334, 0.0574], ["Si", 0.6678, 0.6668, 0.0573], ["Si", 0.8334, 0.0004, 0.0571], ["Si", 0.6671, 0.1669, 0.0572], ["Si", 0.833, 0.4999, 0.0572], ["Si", 0.0006, 0.8333, 0.057], ["Si", 0.0005, 0.3331, 0.0576], ["C", 0.1667, 0.5, 0.0715], ["C", 0.3333, 0.8333, 0.0715], ["C", 0.1667, 1.0, 0.0715], ["C", 0.3333, 0.3333, 0.0715], ["C", 0.5, 0.6667, 0.0715], ["C", 0.5, 0.1667, 0.0715], ["C", 0.6667, 0.5, 0.0715], ["C", 0.8333, 0.8333, 0.0715], ["C", 0.6667, 1.0, 0.0715], ["C", 0.8333, 0.3333, 0.0715], ["C", 0.0, 0.6667, 0.0715], ["C", 0.0, 0.1667, 0.0715], ["Si", 0.1667, 0.5, 0.1147], ["Si", 0.3333, 0.8333, 0.1147], ["Si", 0.1667, 1.0, 0.1147], ["Si", 0.3333, 0.3333, 0.1147], ["Si", 0.5, 0.6667, 0.1147], ["Si", 0.5, 0.1667, 0.1147], ["Si", 0.6667, 0.5, 0.1147], ["Si", 0.8333, 0.8333, 0.1147], ["Si", 0.6667, 1.0, 0.1147], ["Si", 0.8333, 0.3333, 0.1147], ["Si", 0.0, 0.6667, 0.1147], ["Si", 0.0, 0.1667, 0.1147], ["C", 0.1667, 0.6667, 0.129], ["C", 0.3333, 0.0, 0.129], ["C", 0.1667, 0.1667, 0.129], ["C", 0.3333, 0.5, 0.129], ["C", 0.5, 0.8333, 0.129], ["C", 0.5, 0.3333, 0.129], ["C", 0.6667, 0.6667, 0.129], ["C", 0.8333, 0.0, 0.129], ["C", 0.6667, 0.1667, 0.129], ["C", 0.8333, 0.5, 0.129], ["C", 0.0, 0.8333, 0.129], ["C", 0.0, 0.3333, 0.129], ["Si", 0.1667, 0.6667, 0.172], ["Si", 0.3333, 0.0, 0.172], ["Si", 0.1667, 0.1667, 0.172], ["Si", 0.3333, 0.5, 0.172], ["Si", 0.5, 0.8333, 0.172], ["Si", 0.5, 0.3333, 0.172], ["Si", 0.6667, 0.6667, 0.172], ["Si", 0.8333, 0.0, 0.172], ["Si", 0.6667, 0.1667, 0.172], ["Si", 0.8333, 0.5, 0.172], ["Si", 0.0, 0.8333, 0.172], ["Si", 0.0, 0.3333, 0.172], ["C", 1.0, 0.5, 0.1862], ["C", 0.1667, 0.8333, 0.1862], ["C", 0.0, 0.0, 0.1862], ["C", 0.1667, 0.3333, 0.1862], ["C", 0.3333, 0.6667, 0.1862], ["C", 0.3333, 0.1667, 0.1862], ["C", 0.5, 0.5, 0.1862], ["C", 0.6667, 0.8333, 0.1862], ["C", 0.5, 1.0, 0.1862], ["C", 0.6667, 0.3333, 0.1862], ["C", 0.8333, 0.6667, 0.1862], ["C", 0.8333, 0.1667, 0.1862], ["Si", 1.0, 0.5, 0.2293], ["Si", 0.1667, 0.8333, 0.2293], ["Si", 0.0, 0.0, 0.2293], ["Si", 0.1667, 0.3333, 0.2293], ["Si", 0.3333, 0.6667, 0.2293], ["Si", 0.3333, 0.1667, 0.2293], ["Si", 0.5, 0.5, 0.2293], ["Si", 0.6667, 0.8333, 0.2293], ["Si", 0.5, 1.0, 0.2293], ["Si", 0.6667, 0.3333, 0.2293], ["Si", 0.8333, 0.6667, 0.2293], ["Si", 0.8333, 0.1667, 0.2293], ["C", 0.1667, 0.6667, 0.2437], ["C", 0.3333, 0.0, 0.2437], ["C", 0.1667, 0.1667, 0.2437], ["C", 0.3333, 0.5, 0.2437], ["C", 0.5, 0.8333, 0.2437], ["C", 0.5, 0.3333, 0.2437], ["C", 0.6667, 0.6667, 0.2437], ["C", 0.8333, 0.0, 0.2437], ["C", 0.6667, 0.1667, 0.2437], ["C", 0.8333, 0.5, 0.2437], ["C", 0.0, 0.8333, 0.2437], ["C", 0.0, 0.3333, 0.2437], ["H", 0.1667, 0.6667, 0.2681], ["H", 0.3333, 0.0, 0.2681], ["H", 0.1667, 0.1667, 0.2681], ["H", 0.3333, 0.5, 0.2681], ["H", 0.5, 0.8333, 0.2681], ["H", 0.5, 0.3333, 0.2681], ["H", 0.6667, 0.6667, 0.2681], ["H", 0.8333, 0.0, 0.2681], ["H", 0.6667, 0.1667, 0.2681], ["H", 0.8333, 0.5, 0.2681], ["H", 0.0, 0.8333, 0.2681], ["H", 0.0, 0.3333, 0.2681], ["O", 0.0907, 0.0783, 0.8282], ["Zr", 0.4108, 0.7784, 0.8064], ["O", 0.5788, 0.7647, 0.7857], ["O", 0.3489, 0.6655, 0.9628], ["Zr", 0.6661, 0.9292, 0.7551], ["O", 0.2799, 0.236, 0.7144], ["Zr", 0.1681, 0.4855, 0.6884], ["Zr", 0.591, 0.8737, 0.8719], ["O", 0.3971, 0.1403, 0.7975], ["O", 0.406, 0.7158, 0.8981], ["O", 0.8643, 0.9414, 0.7783], ["Zr", 0.483, 0.3294, 0.6888], ["O", 0.9547, 0.7929, 0.8124], ["O", 0.557, 0.0236, 0.8972], ["O", 0.8445, 0.1914, 0.9622], ["O", 0.6363, 0.3292, 0.662], ["Zr", 0.6651, 0.1669, 0.9341], ["Zr", 0.4684, 0.36, 0.8196], ["Zr", 0.8531, 0.3023, 0.7482], ["Zr", 0.2207, 0.4203, 0.7567], ["O", 0.0033, 0.4998, 0.6615], ["O", 0.5615, 0.2524, 0.8421], ["O", 0.5079, 0.5077, 0.9633], ["O", 0.5236, 0.258, 0.729], ["Zr", 0.0608, 0.5609, 0.8051], ["O", 0.268, 0.5861, 0.7849], ["Zr", 0.975, 0.144, 0.802], ["Zr", 0.3233, 0.5297, 0.8726], ["O", 0.3206, 0.3602, 0.8465], ["O", 0.0046, 0.0645, 0.7147], ["Hf", 0.025, 0.3531, 0.9347], ["O", 0.0451, 0.5276, 0.9074], ["O", 0.75, 0.9044, 0.8419], ["Zr", 0.6553, 0.4606, 0.7511], ["Hf", 0.9612, 0.7968, 0.761], ["O", 0.219, 0.777, 0.815], ["O", 0.1641, 0.34, 0.6599], ["O", 0.166, 0.2279, 0.7747], ["O", 0.6812, 0.8144, 0.9056], ["O", 0.8533, 0.6731, 0.9616], ["O", 0.0138, 0.3579, 0.7824], ["O", 0.3409, 0.1841, 0.9628], ["O", 0.4944, 0.9546, 0.7763], ["O", 0.848, 0.2527, 0.9057], ["Zr", 0.4567, 0.3319, 0.9323], ["O", 0.8274, 0.4602, 0.7233], ["O", 0.1586, 0.6653, 0.7061], ["O", 0.4906, 0.5037, 0.6613], ["O", 0.2937, 0.9956, 0.7175], ["O", 0.6689, 0.834, 0.6618], ["Zr", 0.5395, 0.6778, 0.6965], ["O", 0.9952, 0.9948, 0.9632], ["O", 0.0005, 0.6343, 0.7697], ["O", 0.5155, 0.9748, 0.8375], ["O", 0.1603, 0.8444, 0.6629], ["O", 0.318, 0.1645, 0.6606], ["O", 0.6288, 0.5503, 0.8263], ["O", 0.7707, 0.114, 0.725], ["Zr", 0.7415, 0.7576, 0.8128], ["O", 0.8395, 0.6566, 0.6612], ["Zr", 0.3424, 0.8605, 0.6953], ["O", 0.4496, 0.3898, 0.7725], ["O", 0.6517, 0.3232, 0.9623], ["O", 0.9614, 0.7737, 0.9072], ["O", 0.4766, 0.9825, 0.6618], ["O", 0.2495, 0.008, 0.8593], ["Zr", 0.1393, 0.1618, 0.8724], ["O", 0.8948, 0.4494, 0.8335], ["O", 0.5944, 0.5282, 0.7132], ["O", 0.1571, 0.9677, 0.7708], ["O", 0.9823, 0.0474, 0.9001], ["O", 0.7496, 0.6573, 0.7687], ["Zr", 0.8774, 0.8797, 0.9281], ["O", 0.0538, 0.3745, 0.7257], ["O", 0.769, 0.1215, 0.7852], ["O", 0.4667, 0.6966, 0.8428], ["O", 0.1627, 0.3374, 0.9628], ["O", 0.5825, 0.273, 0.908], ["O", 0.8355, 0.1579, 0.661], ["O", 0.5278, 0.011, 0.9623], ["Zr", 0.9541, 0.6258, 0.6931], ["O", 0.4847, 0.8259, 0.7188], ["O", 0.4455, 0.4964, 0.9075], ["O", 0.9987, 0.493, 0.9639], ["Zr", 0.1413, 0.0261, 0.6926], ["O", 0.3433, 0.668, 0.663], ["Zr", 0.5908, 0.1344, 0.8041], ["Zr", 0.1675, 0.9399, 0.8176], ["Zr", 0.0188, 0.6704, 0.9352], ["O", 0.6784, 0.8232, 0.9625], ["O", 0.7032, 0.3245, 0.7771], ["Zr", 0.3234, 0.1603, 0.7531], ["O", 0.3379, 0.5285, 0.7176], ["O", 0.1658, 0.8174, 0.9621], ["O", 0.7204, 0.8334, 0.7194], ["O", 0.9945, 0.8071, 0.7156], ["O", 0.9838, 0.993, 0.6596], ["O", 0.9738, 0.2221, 0.8441], ["O", 0.3217, 0.2004, 0.8981], ["Hf", 0.833, 0.0136, 0.6903], ["Zr", 0.4511, 0.1182, 0.8764], ["O", 0.1412, 0.3506, 0.8943], ["Zr", 0.5019, 0.6759, 0.9352], ["Zr", 0.9692, 0.3841, 0.8672], ["O", 0.163, 0.5299, 0.847]]}, "definitions": "The barrier for holes is the channel's valence edge less the insulator's, and that for electrons is the insulator's conduction edge less the channel's. By our own rule, the glass's valence edge passes over one filled level for every 20 anions, which in oxides usually puts it 0.2 to 0.7 eV under the highest, and with nitrogen can put it further. Its conduction edge passes over up to as many empty levels that are spread over fewer than ten atoms.", "run_times": ["r²SCAN and HSE06 on the channel's crystal (8 atoms): 8 s on 16 vCPUs (Intel Xeon).", "melt, quench and vibrations of the glass with PET-MAD, 6 runs (99 atoms): 2,124 to 2,845 s each on 4 vCPUs (AMD EPYC).", "r²SCAN relaxation of the glass in the DFT code, 6 runs (99 atoms): 138 to 307 s each on 16 vCPUs (AMD EPYC).", "levels of the glass in the DFT code, once with HSE06 and twice with dielectric-dependent PBE0, 6 runs (99 atoms): 221 to 571 s each on 16 vCPUs (AMD EPYC, Intel Xeon).", "melt and quench of the insulator on the channel with PET-MAD, 10 runs (273 atoms): 1,238 to 2,720 s each on 16 vCPUs (AMD EPYC).", "r²SCAN relaxation of the stack in the DFT code, 10 runs (369 atoms): 180 to 491 s each on 16 vCPUs (AMD EPYC)."]}